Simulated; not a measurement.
{"series": "Responses to fields and strains: Fluorite oxides with 2 Al on cation sites and 1 anion vacancy, in a cell of 32 formula units, as a (001) film at -2% strain", "what_changes": "the host", "about": "These values are gathered from the members' own records, and the series may have further members that aren't given here. A pair of members is compared in the methods that have both. The methods disagree on it if two put it in opposite orders, each by more than any stated margin, and it's otherwise too close to tell if one is within that margin. Signs are counted likewise. A percentage is null where the mean size is within the margin. Agreement between methods doesn't show that they're right.", "quantities": [{"quantity": "the polar phase's static permittivity normal to the film", "methods_and_checks": ["DFT, for one domain at 0 K, from structures that the learned potential PET-MAD proposed. Each functional has its own relaxations. Against measurements, the static permittivity of stress-free cells in r²SCAN+rVV10 had errors of −31 to +145% (8 values) in HfO2 and its alloys and −11 to +27% (6 values) in ZrO2 and its alloys."], "members": [{"member": "Hf0.5Zr0.5O2", "r²SCAN+rVV10": 27.7, "r²SCAN": 29.5, "PBEsol": 28.4, "LDA": 27.2}, {"member": "HfO2", "r²SCAN+rVV10": 25.0, "r²SCAN": 26.0, "PBEsol": 25.9, "LDA": 25.2}, {"member": "ZrO2", "r²SCAN+rVV10": 34.0, "r²SCAN": 38.3, "PBEsol": 34.9, "LDA": 32.0}], "agreement": {"margin": 0.3, "all methods": {"on_each_member's_sign": {"agree": 3, "disagree": 0}, "on_each_pair's_order": {"agree": 3, "disagree": 0}}, "r²SCAN against r²SCAN+rVV10": {"on_each_member's_sign": {"agree": 3, "disagree": 0}, "on_each_pair's_order": {"agree": 3, "disagree": 0}, "mean_difference": 2.37, "mean_absolute_difference_as_percent_of_the_mean_size": 8.2, "mean_absolute_difference_in_changes_between_members_as_percent_of_their_mean_size": 36.7}, "PBEsol against r²SCAN+rVV10": {"on_each_member's_sign": {"agree": 3, "disagree": 0}, "on_each_pair's_order": {"agree": 3, "disagree": 0}, "mean_difference": 0.833, "mean_absolute_difference_as_percent_of_the_mean_size": 2.9, "mean_absolute_difference_in_changes_between_members_as_percent_of_their_mean_size": 2.2}, "LDA against r²SCAN+rVV10": {"on_each_member's_sign": {"agree": 3, "disagree": 0}, "on_each_pair's_order": {"agree": 3, "disagree": 0}, "mean_difference": -0.767, "mean_absolute_difference_as_percent_of_the_mean_size": 3.1, "mean_absolute_difference_in_changes_between_members_as_percent_of_their_mean_size": 24.4}}}, {"quantity": "the polar phase's e33, in C/m²", "methods_and_checks": ["DFT, for one domain at 0 K, from structures that the learned potential PET-MAD proposed. Each functional has its own relaxations. Signs are for an axis along the polarisation, as counted from the fluorite structure. This quantity wasn't checked against measurements in HfO2 or ZrO2."], "members": [{"member": "Hf0.5Zr0.5O2", "r²SCAN+rVV10": -0.63, "r²SCAN": -0.67, "PBEsol": -0.46, "LDA": -0.59}, {"member": "HfO2", "r²SCAN+rVV10": -0.5, "r²SCAN": -0.58, "PBEsol": -0.4, "LDA": -0.41}, {"member": "ZrO2", "r²SCAN+rVV10": -0.73, "r²SCAN": -0.85, "PBEsol": -0.49, "LDA": -0.74}], "agreement": {"margin": 0.015, "all methods": {"on_each_member's_sign": {"agree": 3, "disagree": 0}, "on_each_pair's_order": {"agree": 3, "disagree": 0}}, "r²SCAN against r²SCAN+rVV10": {"on_each_member's_sign": {"agree": 3, "disagree": 0}, "on_each_pair's_order": {"agree": 3, "disagree": 0}, "mean_difference": -0.08, "mean_absolute_difference_as_percent_of_the_mean_size": 12.9, "mean_absolute_difference_in_changes_between_members_as_percent_of_their_mean_size": 34.8}, "PBEsol against r²SCAN+rVV10": {"on_each_member's_sign": {"agree": 3, "disagree": 0}, "on_each_pair's_order": {"agree": 3, "disagree": 0}, "mean_difference": 0.17, "mean_absolute_difference_as_percent_of_the_mean_size": 27.4, "mean_absolute_difference_in_changes_between_members_as_percent_of_their_mean_size": 60.9}, "LDA against r²SCAN+rVV10": {"on_each_member's_sign": {"agree": 3, "disagree": 0}, "on_each_pair's_order": {"agree": 3, "disagree": 0}, "mean_difference": 0.04, "mean_absolute_difference_as_percent_of_the_mean_size": 7.5, "mean_absolute_difference_in_changes_between_members_as_percent_of_their_mean_size": 43.5}}}, {"quantity": "the polar phase's d33 with its plane clamped, in pm/V", "methods_and_checks": ["DFT, for one domain at 0 K, from structures that the learned potential PET-MAD proposed. Each functional has its own relaxations. Signs are for an axis along the polarisation, as counted from the fluorite structure. This quantity wasn't checked against measurements in HfO2 or ZrO2."], "members": [{"member": "Hf0.5Zr0.5O2", "r²SCAN+rVV10": -1.54, "r²SCAN": -1.89, "PBEsol": -1.15, "LDA": -1.36}, {"member": "HfO2", "r²SCAN+rVV10": -1.14, "r²SCAN": -1.49, "PBEsol": -0.95, "LDA": -0.93}, {"member": "ZrO2", "r²SCAN+rVV10": -1.92, "r²SCAN": -2.97, "PBEsol": -1.31, "LDA": -1.8}], "agreement": {"margin": 0.05, "all methods": {"on_each_member's_sign": {"agree": 3, "disagree": 0}, "on_each_pair's_order": {"agree": 3, "disagree": 0}}, "r²SCAN against r²SCAN+rVV10": {"on_each_member's_sign": {"agree": 3, "disagree": 0}, "on_each_pair's_order": {"agree": 3, "disagree": 0}, "mean_difference": -0.583, "mean_absolute_difference_as_percent_of_the_mean_size": 38.0, "mean_absolute_difference_in_changes_between_members_as_percent_of_their_mean_size": 89.7}, "PBEsol against r²SCAN+rVV10": {"on_each_member's_sign": {"agree": 3, "disagree": 0}, "on_each_pair's_order": {"agree": 3, "disagree": 0}, "mean_difference": 0.397, "mean_absolute_difference_as_percent_of_the_mean_size": 25.9, "mean_absolute_difference_in_changes_between_members_as_percent_of_their_mean_size": 53.8}, "LDA against r²SCAN+rVV10": {"on_each_member's_sign": {"agree": 3, "disagree": 0}, "on_each_pair's_order": {"agree": 3, "disagree": 0}, "mean_difference": 0.17, "mean_absolute_difference_as_percent_of_the_mean_size": 11.1, "mean_absolute_difference_in_changes_between_members_as_percent_of_their_mean_size": 11.5}}}, {"quantity": "the tetragonal phase's static permittivity normal to the film, with its fourfold axis in the film's plane", "methods_and_checks": ["DFT, for one domain at 0 K, from structures that the learned potential PET-MAD proposed. Each functional has its own relaxations. Against measurements, the static permittivity of stress-free cells in r²SCAN+rVV10 had errors of −31 to +145% (8 values) in HfO2 and its alloys and −11 to +27% (6 values) in ZrO2 and its alloys."], "members": [{"member": "Hf0.5Zr0.5O2", "r²SCAN+rVV10": 54.3, "r²SCAN": 101.6, "PBEsol": 54.9, "LDA": 42.4}, {"member": "ZrO2", "r²SCAN+rVV10": 43.3, "r²SCAN": 48.4, "PBEsol": 45.9, "LDA": 37.5}], "agreement": {"margin": 0.4, "all methods": {"on_each_member's_sign": {"agree": 2, "disagree": 0}, "on_each_pair's_order": {"agree": 1, "disagree": 0}}, "r²SCAN against r²SCAN+rVV10": {"on_each_member's_sign": {"agree": 2, "disagree": 0}, "on_each_pair's_order": {"agree": 1, "disagree": 0}, "mean_difference": 26.2, "mean_absolute_difference_as_percent_of_the_mean_size": 53.7, "mean_absolute_difference_in_changes_between_members_as_percent_of_their_mean_size": 383.6}, "PBEsol against r²SCAN+rVV10": {"on_each_member's_sign": {"agree": 2, "disagree": 0}, "on_each_pair's_order": {"agree": 1, "disagree": 0}, "mean_difference": 1.6, "mean_absolute_difference_as_percent_of_the_mean_size": 3.3, "mean_absolute_difference_in_changes_between_members_as_percent_of_their_mean_size": 18.2}, "LDA against r²SCAN+rVV10": {"on_each_member's_sign": {"agree": 2, "disagree": 0}, "on_each_pair's_order": {"agree": 1, "disagree": 0}, "mean_difference": -8.85, "mean_absolute_difference_as_percent_of_the_mean_size": 18.1, "mean_absolute_difference_in_changes_between_members_as_percent_of_their_mean_size": 55.5}}}, {"quantity": "the monoclinic phase's static permittivity normal to the film, with its long axis (when stress-free) along the film's normal and its twofold axis in the film's plane", "methods_and_checks": ["DFT, for one domain at 0 K, from structures that the learned potential PET-MAD proposed. Each functional has its own relaxations. Against measurements, the static permittivity of stress-free cells in r²SCAN+rVV10 had errors of −31 to +145% (8 values) in HfO2 and its alloys and −11 to +27% (6 values) in ZrO2 and its alloys."], "members": [{"member": "Hf0.5Zr0.5O2", "r²SCAN+rVV10": 15.7, "r²SCAN": 15.9, "PBEsol": 17.0, "LDA": 15.6}, {"member": "HfO2", "r²SCAN+rVV10": 15.2, "r²SCAN": 15.3, "PBEsol": 16.0, "LDA": 14.9}, {"member": "ZrO2", "r²SCAN+rVV10": 16.6, "r²SCAN": 16.4, "PBEsol": 17.9, "LDA": 16.5}], "agreement": {"margin": 0.2, "all methods": {"on_each_member's_sign": {"agree": 3, "disagree": 0}, "on_each_pair's_order": {"agree": 3, "disagree": 0}}, "r²SCAN against r²SCAN+rVV10": {"on_each_member's_sign": {"agree": 3, "disagree": 0}, "on_each_pair's_order": {"agree": 3, "disagree": 0}, "mean_difference": 0.0333, "mean_absolute_difference_as_percent_of_the_mean_size": 1.1, "mean_absolute_difference_in_changes_between_members_as_percent_of_their_mean_size": 28.6}, "PBEsol against r²SCAN+rVV10": {"on_each_member's_sign": {"agree": 3, "disagree": 0}, "on_each_pair's_order": {"agree": 3, "disagree": 0}, "mean_difference": 1.13, "mean_absolute_difference_as_percent_of_the_mean_size": 7.2, "mean_absolute_difference_in_changes_between_members_as_percent_of_their_mean_size": 35.7}, "LDA against r²SCAN+rVV10": {"on_each_member's_sign": {"agree": 3, "disagree": 0}, "on_each_pair's_order": {"agree": 3, "disagree": 0}, "mean_difference": -0.167, "mean_absolute_difference_as_percent_of_the_mean_size": 1.1, "mean_absolute_difference_in_changes_between_members_as_percent_of_their_mean_size": 14.3}}}]}